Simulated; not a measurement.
{"material": "amorphous Sc₀.₇Y₀.₃O₁.₅ on GaN", "family": "amorphous insulators on GaN and silicon carbide", "design": {"channel": "GaN", "host": "Sc", "guest": "Y", "share": 0.3, "nitrogen": 0}, "what": "one periodic stack of partly crystallised Sc₀.₇Y₀.₃O₁.₅ and GaN(0001), with two interfaces", "formula": "Ga120Sc31Y13H18N120O75", "method": "Quenched from the melt with the learned potential PET-MAD, and partly relaxed in r²SCAN with the channel's inner planes held. The barriers use this stack's line-up, HSE06 edges for the channel, and dielectric-dependent PBE0 edges for the vibrating glass. The channel is two mirrored halves, whose backs are capped with hydrogen and face each other across a gap.", "check_against_measurements": {"summary": "Barriers for holes were compared with 18 photoemission values from three groups, mostly of simple oxides on GaN. A change of insulator within one group's values was 0.63 eV off, against 1.03 eV for predicting no change, but among the metal oxides alone it was hardly better than predicting no change. Barriers for electrons failed the same check (1.6 eV off, no better than no change), and oxynitrides, the interface's own dipole and the other properties are unchecked.", "properties": {"barrier for holes": {"bar": "missed, with an error in a change of 0.63 eV, where 0.5 was allowed and predicting no change gives 1.03", "least_change_taken_as_resolved": "0.65 eV"}}, "failed": {"barrier for electrons": "an error in a change of 1.63 eV, against a bar of 0.50 and 1.60 for predicting no change"}}, "known_limit": "Against 12 measured cases on GaN and SiC, ten of this method's conduction edges were within about 0.8 eV, as often high as low. MgO's was about 3 eV too low, and that of an oxide of Al and Ti 1.5 eV too high. So a change in the barrier for electrons between insulators was no better than predicting none.", "caveats": ["By our own rule, a cell is partly crystallised if its cations' strongest Bragg peak is over half a perfect crystal's. Glassy ones have 0.15 to 0.4 of it, and some lie between.", "The hybrid's gaps of these glasses can miss those of real films by about 2 eV either way. Silica's is 9.9 eV against a measured 8.9 (Afanas'ev and Stesmans, 2000), and MgO's barriers on GaN are 2.3 eV for holes and 0.1 for electrons, against a measured 1.2 and 2.8 (Supardan and colleagues, 2019)."], "quench_ps": 13.8, "partly_crystallised": true, "strongest_bragg_peak_of_the_cations": 0.558, "barriers_ev": {"electrons": 1.152, "holes": 1.518}, "r2scan_gap_at_one_k_point_ev": 2.19, "largest_force_left_ev_angstrom": 0.098, "structure_from_learned_potential": {"lattice_angstrom": [[9.567, 5.524, 0.0], [-9.567, 5.524, 0.0], [0.0, 0.0, 44.979]], "sites_fractional": [["Ga", 0.0023, 0.503, 0.6252], ["Ga", 0.1651, 0.8361, 0.6235], ["Ga", 0.9985, 0.0022, 0.6248], ["Ga", 0.1687, 0.3354, 0.624], ["Ga", 0.3337, 0.6661, 0.6226], ["Ga", 0.3309, 0.1657, 0.623], ["Ga", 0.4989, 0.5, 0.6229], ["Ga", 0.6662, 0.8352, 0.6242], ["Ga", 0.4976, 0.9988, 0.6231], ["Ga", 0.665, 0.3333, 0.6222], ["Ga", 0.8322, 0.672, 0.6239], ["Ga", 0.8303, 0.1677, 0.6243], ["N", 0.167, 0.6691, 0.6098], ["N", 0.333, 0.0009, 0.609], ["N", 0.1646, 0.1658, 0.6096], ["N", 0.3325, 0.4998, 0.6086], ["N", 0.5008, 0.8346, 0.6092], ["N", 0.4977, 0.3329, 0.6091], ["N", 0.6651, 0.6687, 0.6095], ["N", 0.8326, 0.001, 0.61], ["N", 0.6647, 0.1664, 0.6091], ["N", 0.8332, 0.5033, 0.6102], ["N", 0.9986, 0.8364, 0.6097], ["N", 0.9995, 0.3346, 0.6105], ["Ga", 0.1665, 0.6668, 0.5663], ["Ga", 0.3334, 0.0001, 0.5659], ["Ga", 0.1661, 0.1663, 0.5662], ["Ga", 0.333, 0.4997, 0.5657], ["Ga", 0.5005, 0.8336, 0.566], ["Ga", 0.4996, 0.3332, 0.5658], ["Ga", 0.6666, 0.6671, 0.5661], ["Ga", 0.8334, 0.0001, 0.5665], ["Ga", 0.6666, 0.1664, 0.5659], ["Ga", 0.8339, 0.5008, 0.5665], ["Ga", 0.9999, 0.834, 0.5663], ["Ga", 1.0, 0.3337, 0.5667], ["N", 0.0, 0.5, 0.5518], ["N", 0.1667, 0.8333, 0.5518], ["N", 0.0, 0.0, 0.5518], ["N", 0.1667, 0.3333, 0.5518], ["N", 0.3333, 0.6667, 0.5518], ["N", 0.3333, 0.1667, 0.5518], ["N", 0.5, 0.5, 0.5518], ["N", 0.6667, 0.8333, 0.5518], ["N", 0.5, 0.0, 0.5518], ["N", 0.6667, 0.3333, 0.5518], ["N", 0.8333, 0.6667, 0.5518], ["N", 0.8333, 0.1667, 0.5518], ["Ga", 0.0, 0.5, 0.5083], ["Ga", 0.1667, 0.8333, 0.5083], ["Ga", 0.0, 0.0, 0.5083], ["Ga", 0.1667, 0.3333, 0.5083], ["Ga", 0.3333, 0.6667, 0.5083], ["Ga", 0.3333, 0.1667, 0.5083], ["Ga", 0.5, 0.5, 0.5083], ["Ga", 0.6667, 0.8333, 0.5083], ["Ga", 0.5, 0.0, 0.5083], ["Ga", 0.6667, 0.3333, 0.5083], ["Ga", 0.8333, 0.6667, 0.5083], ["Ga", 0.8333, 0.1667, 0.5083], ["N", 0.1667, 0.6667, 0.4941], ["N", 0.3333, 1.0, 0.4941], ["N", 0.1667, 0.1667, 0.4941], ["N", 0.3333, 0.5, 0.4941], ["N", 0.5, 0.8333, 0.4941], ["N", 0.5, 0.3333, 0.4941], ["N", 0.6667, 0.6667, 0.4941], ["N", 0.8333, 1.0, 0.4941], ["N", 0.6667, 0.1667, 0.4941], ["N", 0.8333, 0.5, 0.4941], ["N", 0.0, 0.8333, 0.4941], ["N", 1.0, 0.3333, 0.4941], ["Ga", 0.1667, 0.6667, 0.4506], ["Ga", 0.3333, 1.0, 0.4506], ["Ga", 0.1667, 0.1667, 0.4506], ["Ga", 0.3333, 0.5, 0.4506], ["Ga", 0.5, 0.8333, 0.4506], ["Ga", 0.5, 0.3333, 0.4506], ["Ga", 0.6667, 0.6667, 0.4506], ["Ga", 0.8333, 1.0, 0.4506], ["Ga", 0.6667, 0.1667, 0.4506], ["Ga", 0.8333, 0.5, 0.4506], ["Ga", 0.0, 0.8333, 0.4506], ["Ga", 1.0, 0.3333, 0.4506], ["N", 0.0, 0.5, 0.4363], ["N", 0.1667, 0.8333, 0.4363], ["N", 0.0, 0.0, 0.4363], ["N", 0.1667, 0.3333, 0.4363], ["N", 0.3333, 0.6667, 0.4363], ["N", 0.3333, 0.1667, 0.4363], ["N", 0.5, 0.5, 0.4363], ["N", 0.6667, 0.8333, 0.4363], ["N", 0.5, 0.0, 0.4363], ["N", 0.6667, 0.3333, 0.4363], ["N", 0.8333, 0.6667, 0.4363], ["N", 0.8333, 0.1667, 0.4363], ["Ga", 0.0, 0.5, 0.3928], ["Ga", 0.1667, 0.8333, 0.3928], ["Ga", 0.0, 0.0, 0.3928], ["Ga", 0.1667, 0.3333, 0.3928], ["Ga", 0.3333, 0.6667, 0.3928], ["Ga", 0.3333, 0.1667, 0.3928], ["Ga", 0.5, 0.5, 0.3928], ["Ga", 0.6667, 0.8333, 0.3928], ["Ga", 0.5, 0.0, 0.3928], ["Ga", 0.6667, 0.3333, 0.3928], ["Ga", 0.8333, 0.6667, 0.3928], ["Ga", 0.8333, 0.1667, 0.3928], ["N", 0.1667, 0.6667, 0.3786], ["N", 0.3333, 1.0, 0.3786], ["N", 0.1667, 0.1667, 0.3786], ["N", 0.3333, 0.5, 0.3786], ["N", 0.5, 0.8333, 0.3786], ["N", 0.5, 0.3333, 0.3786], ["N", 0.6667, 0.6667, 0.3786], ["N", 0.8333, 1.0, 0.3786], ["N", 0.6667, 0.1667, 0.3786], ["N", 0.8333, 0.5, 0.3786], ["N", 0.0, 0.8333, 0.3786], ["N", 1.0, 0.3333, 0.3786], ["H", 0.3333, 1.0, 0.3559], ["H", 0.1667, 0.1667, 0.3559], ["H", 0.3333, 0.5, 0.3559], ["H", 0.5, 0.8333, 0.3559], ["H", 0.6667, 0.6667, 0.3559], ["H", 0.6667, 0.1667, 0.3559], ["H", 0.8333, 0.5, 0.3559], ["H", 0.0, 0.8333, 0.3559], ["H", 1.0, 0.3333, 0.3559], ["Ga", 0.0025, 0.497, 0.9991], ["Ga", 0.169, 0.8297, 0.0008], ["Ga", 0.0022, 0.9991, 0.0002], ["Ga", 0.1696, 0.3358, 0.9998], ["Ga", 0.3361, 0.6645, 0.9977], ["Ga", 0.3349, 0.1621, 0.0001], ["Ga", 0.5016, 0.4984, 0.0018], ["Ga", 0.6686, 0.8321, 0.9987], ["Ga", 0.4981, 0.9942, 0.9982], ["Ga", 0.6673, 0.3327, 0.0014], ["Ga", 0.836, 0.6648, 0.9981], ["Ga", 0.8365, 0.1655, 0.9989], ["N", 0.17, 0.6624, 0.0139], ["N", 0.3355, 0.9965, 0.0145], ["N", 0.1689, 0.1677, 0.0138], ["N", 0.3351, 0.5001, 0.0144], ["N", 0.5013, 0.8309, 0.0133], ["N", 0.4991, 0.3298, 0.0149], ["N", 0.6713, 0.6671, 0.0135], ["N", 0.8344, 0.9985, 0.014], ["N", 0.6664, 0.1628, 0.0129], ["N", 0.8365, 0.4997, 0.0139], ["N", 0.0005, 0.831, 0.0135], ["N", 0.0013, 0.3311, 0.0138], ["Ga", 0.1675, 0.6657, 0.0573], ["Ga", 0.3341, 0.9996, 0.0577], ["Ga", 0.1671, 0.1671, 0.0574], ["Ga", 0.3332, 0.5005, 0.0577], ["Ga", 0.5, 0.8329, 0.057], ["Ga", 0.4996, 0.3325, 0.0581], ["Ga", 0.6682, 0.6676, 0.0573], ["Ga", 0.8333, 0.9999, 0.0573], ["Ga", 0.6665, 0.1654, 0.0571], ["Ga", 0.8343, 0.5007, 0.0574], ["Ga", 0.9997, 0.8328, 0.0573], ["Ga", 0.0001, 0.333, 0.0574], ["N", 0.0, 0.5, 0.072], ["N", 0.1667, 0.8333, 0.072], ["N", 0.0, 0.0, 0.072], ["N", 0.1667, 0.3333, 0.072], ["N", 0.3333, 0.6667, 0.072], ["N", 0.3333, 0.1667, 0.072], ["N", 0.5, 0.5, 0.072], ["N", 0.6667, 0.8333, 0.072], ["N", 0.5, 0.0, 0.072], ["N", 0.6667, 0.3333, 0.072], ["N", 0.8333, 0.6667, 0.072], ["N", 0.8333, 0.1667, 0.072], ["Ga", 0.0, 0.5, 0.1155], ["Ga", 0.1667, 0.8333, 0.1155], ["Ga", 0.0, 0.0, 0.1155], ["Ga", 0.1667, 0.3333, 0.1155], ["Ga", 0.3333, 0.6667, 0.1155], ["Ga", 0.3333, 0.1667, 0.1155], ["Ga", 0.5, 0.5, 0.1155], ["Ga", 0.6667, 0.8333, 0.1155], ["Ga", 0.5, 0.0, 0.1155], ["Ga", 0.6667, 0.3333, 0.1155], ["Ga", 0.8333, 0.6667, 0.1155], ["Ga", 0.8333, 0.1667, 0.1155], ["N", 0.1667, 0.6667, 0.1297], ["N", 0.3333, 1.0, 0.1297], ["N", 0.1667, 0.1667, 0.1297], ["N", 0.3333, 0.5, 0.1297], ["N", 0.5, 0.8333, 0.1297], ["N", 0.5, 0.3333, 0.1297], ["N", 0.6667, 0.6667, 0.1297], ["N", 0.8333, 1.0, 0.1297], ["N", 0.6667, 0.1667, 0.1297], ["N", 0.8333, 0.5, 0.1297], ["N", 0.0, 0.8333, 0.1297], ["N", 1.0, 0.3333, 0.1297], ["Ga", 0.1667, 0.6667, 0.1732], ["Ga", 0.3333, 1.0, 0.1732], ["Ga", 0.1667, 0.1667, 0.1732], ["Ga", 0.3333, 0.5, 0.1732], ["Ga", 0.5, 0.8333, 0.1732], ["Ga", 0.5, 0.3333, 0.1732], ["Ga", 0.6667, 0.6667, 0.1732], ["Ga", 0.8333, 1.0, 0.1732], ["Ga", 0.6667, 0.1667, 0.1732], ["Ga", 0.8333, 0.5, 0.1732], ["Ga", 0.0, 0.8333, 0.1732], ["Ga", 1.0, 0.3333, 0.1732], ["N", 0.0, 0.5, 0.1875], ["N", 0.1667, 0.8333, 0.1875], ["N", 0.0, 0.0, 0.1875], ["N", 0.1667, 0.3333, 0.1875], ["N", 0.3333, 0.6667, 0.1875], ["N", 0.3333, 0.1667, 0.1875], ["N", 0.5, 0.5, 0.1875], ["N", 0.6667, 0.8333, 0.1875], ["N", 0.5, 0.0, 0.1875], ["N", 0.6667, 0.3333, 0.1875], ["N", 0.8333, 0.6667, 0.1875], ["N", 0.8333, 0.1667, 0.1875], ["Ga", 0.0, 0.5, 0.231], ["Ga", 0.1667, 0.8333, 0.231], ["Ga", 0.0, 0.0, 0.231], ["Ga", 0.1667, 0.3333, 0.231], ["Ga", 0.3333, 0.6667, 0.231], ["Ga", 0.3333, 0.1667, 0.231], ["Ga", 0.5, 0.5, 0.231], ["Ga", 0.6667, 0.8333, 0.231], ["Ga", 0.5, 0.0, 0.231], ["Ga", 0.6667, 0.3333, 0.231], ["Ga", 0.8333, 0.6667, 0.231], ["Ga", 0.8333, 0.1667, 0.231], ["N", 0.1667, 0.6667, 0.2452], ["N", 0.3333, 1.0, 0.2452], ["N", 0.1667, 0.1667, 0.2452], ["N", 0.3333, 0.5, 0.2452], ["N", 0.5, 0.8333, 0.2452], ["N", 0.5, 0.3333, 0.2452], ["N", 0.6667, 0.6667, 0.2452], ["N", 0.8333, 1.0, 0.2452], ["N", 0.6667, 0.1667, 0.2452], ["N", 0.8333, 0.5, 0.2452], ["N", 0.0, 0.8333, 0.2452], ["N", 1.0, 0.3333, 0.2452], ["H", 0.3333, 1.0, 0.2679], ["H", 0.1667, 0.1667, 0.2679], ["H", 0.3333, 0.5, 0.2679], ["H", 0.5, 0.8333, 0.2679], ["H", 0.6667, 0.6667, 0.2679], ["H", 0.6667, 0.1667, 0.2679], ["H", 0.8333, 0.5, 0.2679], ["H", 0.0, 0.8333, 0.2679], ["H", 1.0, 0.3333, 0.2679], ["Y", 0.3095, 0.174, 0.7551], ["Sc", 0.364, 0.4976, 0.9341], ["O", 0.2934, 0.9718, 0.7218], ["O", 0.4861, 0.1571, 0.8401], ["O", 0.3334, 0.1638, 0.6649], ["O", 0.0318, 0.2002, 0.9093], ["Y", 0.0337, 0.4047, 0.8267], ["O", 0.6881, 0.9727, 0.8483], ["O", 0.5298, 0.6623, 0.904], ["O", 0.8046, 0.2821, 0.8428], ["O", 0.1825, 0.183, 0.7162], ["O", 0.6875, 0.4625, 0.8254], ["Sc", 0.6564, 0.489, 0.9387], ["Sc", 0.0156, 0.6646, 0.9366], ["Y", 0.5141, 0.9849, 0.8672], ["O", 0.1851, 0.3518, 0.9576], ["O", 0.3686, 0.3313, 0.9101], ["O", 0.8365, 0.6451, 0.9554], ["Sc", 0.0443, 0.9154, 0.8746], ["Sc", 0.8352, 0.8377, 0.6935], ["O", 0.8413, 0.1681, 0.9574], ["Sc", 0.2878, 0.9918, 0.8207], ["O", 0.2424, 0.5861, 0.842], ["Y", 0.513, 0.5008, 0.8095], ["O", 0.5767, 0.6836, 0.8405], ["O", 0.6683, 0.9979, 0.9082], ["Sc", 0.3442, 0.3394, 0.69], ["Sc", 0.4587, 0.9706, 0.751], ["Sc", 0.8286, 0.509, 0.6808], ["O", 0.8155, 0.1494, 0.665], ["Y", 0.0008, 0.2013, 0.6932], ["O", 0.1215, 0.5138, 0.785], ["Sc", 0.557, 0.7474, 0.7513], ["O", 0.3761, 0.8695, 0.8306], ["O", 0.3855, 0.4006, 0.8522], ["O", 0.7773, 0.293, 0.7741], ["O", 0.2871, 0.8338, 0.774], ["O", 0.2288, 0.4632, 0.8978], ["O", 0.8446, 0.2926, 0.9015], ["Sc", 0.8175, 0.1328, 0.7555], ["O", 0.587, 0.4368, 0.7677], ["O", 0.8725, 0.9352, 0.893], ["O", 0.1108, 0.8117, 0.9018], ["O", 0.9944, 0.0019, 0.667], ["Sc", 0.6559, 0.9981, 0.6902], ["O", 0.4814, 0.1413, 0.7738], ["O", 0.6204, 0.9411, 0.7695], ["O", 0.4894, 0.9817, 0.956], ["O", 0.4041, 0.6198, 0.7796], ["O", 0.2584, 0.2969, 0.7849], ["Sc", 0.1563, 0.9979, 0.6914], ["Sc", 0.6588, 0.2765, 0.815], ["O", 0.6602, 0.3384, 0.9603], ["Sc", 0.1655, 0.704, 0.8715], ["O", 0.1723, 0.8588, 0.6641], ["O", 0.4761, 0.8194, 0.717], ["Sc", 0.8413, 0.447, 0.8759], ["Sc", 0.4767, 0.2811, 0.8801], ["Y", 0.8576, 0.1298, 0.8745], ["O", 0.3632, 0.6608, 0.9566], ["O", 0.7862, 0.4781, 0.7247], ["Y", 0.9627, 0.4893, 0.7519], ["Sc", 0.7451, 0.6167, 0.7516], ["O", 0.9965, 0.5166, 0.6657], ["Sc", 0.3882, 0.5754, 0.8684], ["O", 0.0041, 0.0134, 0.959], ["Sc", 0.5053, 0.1696, 0.6855], ["O", 0.3474, 0.6692, 0.6633], ["Sc", 0.1134, 0.8252, 0.7521], ["Sc", 0.2001, 0.2544, 0.8771], ["O", 0.5101, 0.4989, 0.9608], ["Sc", 0.7103, 0.7583, 0.8773], ["Y", 0.298, 0.9714, 0.9278], ["O", 0.6161, 0.1274, 0.7201], ["O", 0.0093, 0.4971, 0.958], ["Y", 0.9004, 0.6857, 0.8241], ["O", 0.666, 0.6991, 0.7199], ["O", 0.4974, 0.9999, 0.6647], ["O", 0.9837, 0.5575, 0.8431], ["O", 0.3638, 0.8111, 0.8958], ["O", 0.3125, 0.1326, 0.9597], ["O", 0.6774, 0.849, 0.9574], ["Sc", 0.0368, 0.3836, 0.925], ["O", 0.4892, 0.4987, 0.6638], ["O", 0.1134, 0.6666, 0.7272], ["Y", 0.2253, 0.4289, 0.7554], ["O", 0.1656, 0.8117, 0.9603], ["O", 0.6628, 0.3329, 0.6637], ["O", 0.6852, 0.712, 0.7812], ["O", 0.1229, 0.8285, 0.8422], ["O", 0.1799, 0.3242, 0.6644], ["O", 0.9955, 0.8576, 0.7188], ["Y", 0.7332, 0.8979, 0.8096], ["Sc", 0.6264, 0.2994, 0.7458], ["O", 0.8167, 0.0172, 0.7171], ["O", 0.2013, 0.0985, 0.8443], ["O", 0.4862, 0.1227, 0.9005], ["O", 0.1636, 0.9985, 0.7838], ["O", 0.3653, 0.5029, 0.7172], ["O", 0.9323, 0.6654, 0.773], ["O", 0.0506, 0.2298, 0.845], ["O", 0.9974, 0.3128, 0.7351], ["O", 0.8418, 0.6901, 0.8709], ["O", 0.4701, 0.2788, 0.7167], ["Sc", 0.5081, 0.8232, 0.9317], ["O", 0.9097, 0.0984, 0.7881], ["Sc", 0.4934, 0.6539, 0.6874], ["Sc", 0.0765, 0.0994, 0.8117], ["Sc", 0.8436, 0.0013, 0.9361], ["O", 0.9203, 0.9054, 0.8282], ["O", 0.0243, 0.5493, 0.9006], ["Y", 0.2622, 0.7651, 0.6924], ["Y", 0.6671, 0.179, 0.9332], ["Sc", 0.1761, 0.1727, 0.9393], ["O", 0.6628, 0.4145, 0.8973], ["Sc", 0.3024, 0.7022, 0.8033], ["O", 0.1845, 0.076, 0.9014], ["O", 0.6646, 0.8344, 0.6665], ["O", 0.8266, 0.6787, 0.6655]]}, "structure_after_r2scan": {"lattice_angstrom": [[9.567, 5.524, 0.0], [-9.567, 5.524, 0.0], [0.0, 0.0, 44.979]], "sites_fractional": [["Ga", 0.0024, 0.5037, 0.6258], ["Ga", 0.1651, 0.8367, 0.624], ["Ga", 0.9986, 0.0027, 0.6251], ["Ga", 0.1685, 0.3356, 0.6244], ["Ga", 0.3335, 0.6663, 0.623], ["Ga", 0.3306, 0.166, 0.6234], ["Ga", 0.4988, 0.5002, 0.6231], ["Ga", 0.666, 0.8357, 0.6243], ["Ga", 0.4973, 0.9989, 0.6235], ["Ga", 0.6644, 0.3329, 0.6224], ["Ga", 0.832, 0.6731, 0.624], ["Ga", 0.8301, 0.1678, 0.6247], ["N", 0.1669, 0.6698, 0.6102], ["N", 0.3328, 0.0012, 0.6093], ["N", 0.1647, 0.1663, 0.6099], ["N", 0.3324, 0.5001, 0.6089], ["N", 0.5006, 0.8349, 0.6095], ["N", 0.4975, 0.333, 0.6093], ["N", 0.6647, 0.6691, 0.6097], ["N", 0.8327, 0.0015, 0.6102], ["N", 0.6646, 0.1664, 0.6094], ["N", 0.833, 0.5037, 0.6106], ["N", 0.9989, 0.8371, 0.6099], ["N", 0.9994, 0.3352, 0.611], ["Ga", 0.1665, 0.667, 0.5665], ["Ga", 0.3334, 0.0002, 0.566], ["Ga", 0.1661, 0.1664, 0.5664], ["Ga", 0.3329, 0.4997, 0.5659], ["Ga", 0.5004, 0.8337, 0.5661], ["Ga", 0.4994, 0.3332, 0.5659], ["Ga", 0.6665, 0.6672, 0.5662], ["Ga", 0.8335, 0.0002, 0.5666], ["Ga", 0.6665, 0.1663, 0.5661], ["Ga", 0.8339, 0.5009, 0.5666], ["Ga", 1.0, 0.8342, 0.5664], ["Ga", 0.0, 0.3338, 0.5669], ["N", 0.0, 0.5, 0.5518], ["N", 0.1667, 0.8333, 0.5518], ["N", 0.0, 0.0, 0.5518], ["N", 0.1667, 0.3333, 0.5518], ["N", 0.3333, 0.6667, 0.5518], ["N", 0.3333, 0.1667, 0.5518], ["N", 0.5, 0.5, 0.5518], ["N", 0.6667, 0.8333, 0.5518], ["N", 0.5, 0.0, 0.5518], ["N", 0.6667, 0.3333, 0.5518], ["N", 0.8333, 0.6667, 0.5518], ["N", 0.8333, 0.1667, 0.5518], ["Ga", 0.0, 0.5, 0.5083], ["Ga", 0.1667, 0.8333, 0.5083], ["Ga", 0.0, 0.0, 0.5083], ["Ga", 0.1667, 0.3333, 0.5083], ["Ga", 0.3333, 0.6667, 0.5083], ["Ga", 0.3333, 0.1667, 0.5083], ["Ga", 0.5, 0.5, 0.5083], ["Ga", 0.6667, 0.8333, 0.5083], ["Ga", 0.5, 0.0, 0.5083], ["Ga", 0.6667, 0.3333, 0.5083], ["Ga", 0.8333, 0.6667, 0.5083], ["Ga", 0.8333, 0.1667, 0.5083], ["N", 0.1667, 0.6667, 0.4941], ["N", 0.3333, 1.0, 0.4941], ["N", 0.1667, 0.1667, 0.4941], ["N", 0.3333, 0.5, 0.4941], ["N", 0.5, 0.8333, 0.4941], ["N", 0.5, 0.3333, 0.4941], ["N", 0.6667, 0.6667, 0.4941], ["N", 0.8333, 1.0, 0.4941], ["N", 0.6667, 0.1667, 0.4941], ["N", 0.8333, 0.5, 0.4941], ["N", 0.0, 0.8333, 0.4941], ["N", 1.0, 0.3333, 0.4941], ["Ga", 0.1667, 0.6667, 0.4506], ["Ga", 0.3333, 1.0, 0.4506], ["Ga", 0.1667, 0.1667, 0.4506], ["Ga", 0.3333, 0.5, 0.4506], ["Ga", 0.5, 0.8333, 0.4506], ["Ga", 0.5, 0.3333, 0.4506], ["Ga", 0.6667, 0.6667, 0.4506], ["Ga", 0.8333, 1.0, 0.4506], ["Ga", 0.6667, 0.1667, 0.4506], ["Ga", 0.8333, 0.5, 0.4506], ["Ga", 0.0, 0.8333, 0.4506], ["Ga", 1.0, 0.3333, 0.4506], ["N", 0.0, 0.5, 0.4363], ["N", 0.1667, 0.8333, 0.4363], ["N", 0.0, 0.0, 0.4363], ["N", 0.1667, 0.3333, 0.4363], ["N", 0.3333, 0.6667, 0.4363], ["N", 0.3333, 0.1667, 0.4363], ["N", 0.5, 0.5, 0.4363], ["N", 0.6667, 0.8333, 0.4363], ["N", 0.5, 0.0, 0.4363], ["N", 0.6667, 0.3333, 0.4363], ["N", 0.8333, 0.6667, 0.4363], ["N", 0.8333, 0.1667, 0.4363], ["Ga", 0.0, 0.5, 0.3928], ["Ga", 0.1667, 0.8333, 0.3928], ["Ga", 0.0, 0.0, 0.3928], ["Ga", 0.1667, 0.3333, 0.3928], ["Ga", 0.3333, 0.6667, 0.3928], ["Ga", 0.3333, 0.1667, 0.3928], ["Ga", 0.5, 0.5, 0.3928], ["Ga", 0.6667, 0.8333, 0.3928], ["Ga", 0.5, 0.0, 0.3928], ["Ga", 0.6667, 0.3333, 0.3928], ["Ga", 0.8333, 0.6667, 0.3928], ["Ga", 0.8333, 0.1667, 0.3928], ["N", 0.1667, 0.6667, 0.3786], ["N", 0.3333, 1.0, 0.3786], ["N", 0.1667, 0.1667, 0.3786], ["N", 0.3333, 0.5, 0.3786], ["N", 0.5, 0.8333, 0.3786], ["N", 0.5, 0.3333, 0.3786], ["N", 0.6667, 0.6667, 0.3786], ["N", 0.8333, 1.0, 0.3786], ["N", 0.6667, 0.1667, 0.3786], ["N", 0.8333, 0.5, 0.3786], ["N", 0.0, 0.8333, 0.3786], ["N", 1.0, 0.3333, 0.3786], ["H", 0.3333, 1.0, 0.3559], ["H", 0.1667, 0.1667, 0.3559], ["H", 0.3333, 0.5, 0.3559], ["H", 0.5, 0.8333, 0.3559], ["H", 0.6667, 0.6667, 0.3559], ["H", 0.6667, 0.1667, 0.3559], ["H", 0.8333, 0.5, 0.3559], ["H", 0.0, 0.8333, 0.3559], ["H", 1.0, 0.3333, 0.3559], ["Ga", 0.0021, 0.4974, 0.9991], ["Ga", 0.1682, 0.83, 0.0006], ["Ga", 0.0011, 0.9999, 0.0005], ["Ga", 0.1692, 0.3361, 0.9998], ["Ga", 0.3359, 0.6648, 0.9981], ["Ga", 0.3334, 0.162, 1.0], ["Ga", 0.501, 0.4987, 0.0016], ["Ga", 0.6677, 0.8327, 0.999], ["Ga", 0.4972, 0.995, 0.9986], ["Ga", 0.6668, 0.3335, 0.0017], ["Ga", 0.8357, 0.665, 0.9984], ["Ga", 0.8353, 0.166, 0.9992], ["N", 0.1695, 0.663, 0.0139], ["N", 0.3342, 0.9967, 0.0145], ["N", 0.1683, 0.1682, 0.014], ["N", 0.335, 0.5003, 0.0144], ["N", 0.5007, 0.8315, 0.0135], ["N", 0.4982, 0.3302, 0.0148], ["N", 0.6708, 0.6673, 0.0135], ["N", 0.8334, 0.9991, 0.0142], ["N", 0.6656, 0.1636, 0.0132], ["N", 0.8365, 0.5002, 0.0141], ["N", 0.0002, 0.8317, 0.0136], ["N", 0.0011, 0.3317, 0.0139], ["Ga", 0.1674, 0.6658, 0.0572], ["Ga", 0.3339, 0.9996, 0.0576], ["Ga", 0.1671, 0.1674, 0.0574], ["Ga", 0.3332, 0.5004, 0.0576], ["Ga", 0.4998, 0.833, 0.057], ["Ga", 0.4992, 0.3326, 0.0579], ["Ga", 0.668, 0.6675, 0.0573], ["Ga", 0.8331, 1.0, 0.0574], ["Ga", 0.6663, 0.1655, 0.0571], ["Ga", 0.8344, 0.5007, 0.0575], ["Ga", 0.9997, 0.8329, 0.0573], ["Ga", 0.0001, 0.3332, 0.0573], ["N", 0.0, 0.5, 0.072], ["N", 0.1667, 0.8333, 0.072], ["N", 0.0, 0.0, 0.072], ["N", 0.1667, 0.3333, 0.072], ["N", 0.3333, 0.6667, 0.072], ["N", 0.3333, 0.1667, 0.072], ["N", 0.5, 0.5, 0.072], ["N", 0.6667, 0.8333, 0.072], ["N", 0.5, 0.0, 0.072], ["N", 0.6667, 0.3333, 0.072], ["N", 0.8333, 0.6667, 0.072], ["N", 0.8333, 0.1667, 0.072], ["Ga", 0.0, 0.5, 0.1155], ["Ga", 0.1667, 0.8333, 0.1155], ["Ga", 0.0, 0.0, 0.1155], ["Ga", 0.1667, 0.3333, 0.1155], ["Ga", 0.3333, 0.6667, 0.1155], ["Ga", 0.3333, 0.1667, 0.1155], ["Ga", 0.5, 0.5, 0.1155], ["Ga", 0.6667, 0.8333, 0.1155], ["Ga", 0.5, 0.0, 0.1155], ["Ga", 0.6667, 0.3333, 0.1155], ["Ga", 0.8333, 0.6667, 0.1155], ["Ga", 0.8333, 0.1667, 0.1155], ["N", 0.1667, 0.6667, 0.1297], ["N", 0.3333, 1.0, 0.1297], ["N", 0.1667, 0.1667, 0.1297], ["N", 0.3333, 0.5, 0.1297], ["N", 0.5, 0.8333, 0.1297], ["N", 0.5, 0.3333, 0.1297], ["N", 0.6667, 0.6667, 0.1297], ["N", 0.8333, 1.0, 0.1297], ["N", 0.6667, 0.1667, 0.1297], ["N", 0.8333, 0.5, 0.1297], ["N", 0.0, 0.8333, 0.1297], ["N", 1.0, 0.3333, 0.1297], ["Ga", 0.1667, 0.6667, 0.1732], ["Ga", 0.3333, 1.0, 0.1732], ["Ga", 0.1667, 0.1667, 0.1732], ["Ga", 0.3333, 0.5, 0.1732], ["Ga", 0.5, 0.8333, 0.1732], ["Ga", 0.5, 0.3333, 0.1732], ["Ga", 0.6667, 0.6667, 0.1732], ["Ga", 0.8333, 1.0, 0.1732], ["Ga", 0.6667, 0.1667, 0.1732], ["Ga", 0.8333, 0.5, 0.1732], ["Ga", 0.0, 0.8333, 0.1732], ["Ga", 1.0, 0.3333, 0.1732], ["N", 0.0, 0.5, 0.1875], ["N", 0.1667, 0.8333, 0.1875], ["N", 0.0, 0.0, 0.1875], ["N", 0.1667, 0.3333, 0.1875], ["N", 0.3333, 0.6667, 0.1875], ["N", 0.3333, 0.1667, 0.1875], ["N", 0.5, 0.5, 0.1875], ["N", 0.6667, 0.8333, 0.1875], ["N", 0.5, 0.0, 0.1875], ["N", 0.6667, 0.3333, 0.1875], ["N", 0.8333, 0.6667, 0.1875], ["N", 0.8333, 0.1667, 0.1875], ["Ga", 0.0, 0.5, 0.231], ["Ga", 0.1667, 0.8333, 0.231], ["Ga", 0.0, 0.0, 0.231], ["Ga", 0.1667, 0.3333, 0.231], ["Ga", 0.3333, 0.6667, 0.231], ["Ga", 0.3333, 0.1667, 0.231], ["Ga", 0.5, 0.5, 0.231], ["Ga", 0.6667, 0.8333, 0.231], ["Ga", 0.5, 0.0, 0.231], ["Ga", 0.6667, 0.3333, 0.231], ["Ga", 0.8333, 0.6667, 0.231], ["Ga", 0.8333, 0.1667, 0.231], ["N", 0.1667, 0.6667, 0.2452], ["N", 0.3333, 1.0, 0.2452], ["N", 0.1667, 0.1667, 0.2452], ["N", 0.3333, 0.5, 0.2452], ["N", 0.5, 0.8333, 0.2452], ["N", 0.5, 0.3333, 0.2452], ["N", 0.6667, 0.6667, 0.2452], ["N", 0.8333, 1.0, 0.2452], ["N", 0.6667, 0.1667, 0.2452], ["N", 0.8333, 0.5, 0.2452], ["N", 0.0, 0.8333, 0.2452], ["N", 1.0, 0.3333, 0.2452], ["H", 0.3333, 1.0, 0.2679], ["H", 0.1667, 0.1667, 0.2679], ["H", 0.3333, 0.5, 0.2679], ["H", 0.5, 0.8333, 0.2679], ["H", 0.6667, 0.6667, 0.2679], ["H", 0.6667, 0.1667, 0.2679], ["H", 0.8333, 0.5, 0.2679], ["H", 0.0, 0.8333, 0.2679], ["H", 1.0, 0.3333, 0.2679], ["Y", 0.3094, 0.1764, 0.7553], ["Sc", 0.3623, 0.4984, 0.9336], ["O", 0.291, 0.9729, 0.7231], ["O", 0.4754, 0.1454, 0.8396], ["O", 0.3323, 0.1639, 0.6654], ["O", 0.0276, 0.1993, 0.9094], ["Y", 0.0191, 0.3952, 0.8254], ["O", 0.6782, 0.9506, 0.8512], ["O", 0.5202, 0.6656, 0.903], ["O", 0.7905, 0.2697, 0.8429], ["O", 0.1821, 0.1842, 0.7167], ["O", 0.6716, 0.4506, 0.8275], ["Sc", 0.6559, 0.4901, 0.9386], ["Sc", 0.0135, 0.6626, 0.9363], ["Y", 0.5079, 0.9832, 0.8681], ["O", 0.1849, 0.3519, 0.9578], ["O", 0.366, 0.3293, 0.9096], ["O", 0.836, 0.643, 0.9561], ["Sc", 0.0293, 0.9068, 0.8752], ["Sc", 0.8341, 0.839, 0.6934], ["O", 0.8356, 0.1681, 0.9579], ["Sc", 0.2761, 0.9816, 0.8209], ["O", 0.23, 0.574, 0.8418], ["Y", 0.5012, 0.4924, 0.8085], ["O", 0.5617, 0.6752, 0.8391], ["O", 0.6635, 0.9994, 0.9089], ["Sc", 0.3436, 0.3398, 0.6901], ["Sc", 0.4543, 0.9711, 0.7516], ["Sc", 0.8254, 0.5095, 0.6803], ["O", 0.8151, 0.1505, 0.6655], ["Y", 0.9998, 0.201, 0.6937], ["O", 0.1175, 0.5129, 0.7852], ["Sc", 0.5552, 0.7491, 0.7509], ["O", 0.3515, 0.8513, 0.8354], ["O", 0.3792, 0.3915, 0.8521], ["O", 0.7784, 0.2958, 0.7743], ["O", 0.2864, 0.8472, 0.7782], ["O", 0.2257, 0.4621, 0.8983], ["O", 0.8412, 0.2893, 0.9016], ["Sc", 0.8138, 0.1348, 0.7555], ["O", 0.5942, 0.4397, 0.7681], ["O", 0.8664, 0.936, 0.8937], ["O", 0.1018, 0.8069, 0.9014], ["O", 0.9946, 0.0037, 0.6676], ["Sc", 0.6545, 0.9985, 0.6904], ["O", 0.4843, 0.1456, 0.7741], ["O", 0.6152, 0.9423, 0.7699], ["O", 0.4866, 0.9836, 0.9566], ["O", 0.3998, 0.6261, 0.779], ["O", 0.2769, 0.3141, 0.7844], ["Sc", 0.155, 0.9979, 0.6918], ["Sc", 0.6462, 0.2693, 0.8143], ["O", 0.6592, 0.3402, 0.9608], ["Sc", 0.1606, 0.7046, 0.8704], ["O", 0.1707, 0.8591, 0.6648], ["O", 0.4749, 0.822, 0.7172], ["Sc", 0.8353, 0.4379, 0.8757], ["Sc", 0.4782, 0.2859, 0.8793], ["Y", 0.8519, 0.1259, 0.8747], ["O", 0.3623, 0.6605, 0.9572], ["O", 0.7876, 0.4813, 0.7243], ["Y", 0.9626, 0.4916, 0.7516], ["Sc", 0.746, 0.6203, 0.7513], ["O", 0.9967, 0.5201, 0.6664], ["Sc", 0.3792, 0.5652, 0.8674], ["O", 0.0004, 0.0172, 0.9597], ["Sc", 0.5045, 0.1702, 0.6857], ["O", 0.3466, 0.6693, 0.6637], ["Sc", 0.1113, 0.8279, 0.7531], ["Sc", 0.1933, 0.2449, 0.8764], ["O", 0.5093, 0.4998, 0.9607], ["Sc", 0.6978, 0.769, 0.8754], ["Y", 0.2927, 0.9699, 0.9269], ["O", 0.6145, 0.1277, 0.7205], ["O", 0.0089, 0.4967, 0.9581], ["Y", 0.885, 0.6782, 0.8246], ["O", 0.6656, 0.7016, 0.7198], ["O", 0.4943, 0.9987, 0.6652], ["O", 0.9723, 0.5506, 0.8424], ["O", 0.357, 0.8202, 0.8983], ["O", 0.3078, 0.1314, 0.9598], ["O", 0.6737, 0.8503, 0.9579], ["Sc", 0.0356, 0.3838, 0.9244], ["O", 0.4901, 0.4984, 0.664], ["O", 0.125, 0.6723, 0.7296], ["Y", 0.226, 0.4335, 0.755], ["O", 0.1616, 0.8114, 0.9602], ["O", 0.661, 0.3319, 0.664], ["O", 0.6814, 0.7121, 0.7809], ["O", 0.1054, 0.8215, 0.8418], ["O", 0.1787, 0.3248, 0.665], ["O", 0.9936, 0.8581, 0.7195], ["Y", 0.7213, 0.8941, 0.8093], ["Sc", 0.6282, 0.3023, 0.7455], ["O", 0.8143, 0.0169, 0.7175], ["O", 0.1893, 0.0908, 0.8445], ["O", 0.4833, 0.1255, 0.9004], ["O", 0.158, 0.0024, 0.7838], ["O", 0.3682, 0.5052, 0.7174], ["O", 0.9307, 0.666, 0.7733], ["O", 0.0437, 0.2264, 0.845], ["O", 0.9963, 0.3129, 0.7356], ["O", 0.8292, 0.6962, 0.8706], ["O", 0.469, 0.2791, 0.7171], ["Sc", 0.5019, 0.8246, 0.9322], ["O", 0.9014, 0.1009, 0.7893], ["Sc", 0.4939, 0.6541, 0.6872], ["Sc", 0.0633, 0.0895, 0.8122], ["Sc", 0.839, 0.0023, 0.9364], ["O", 0.9079, 0.9024, 0.8279], ["O", 0.0203, 0.5464, 0.8999], ["Y", 0.2627, 0.7663, 0.6925], ["Y", 0.6619, 0.18, 0.9331], ["Sc", 0.1726, 0.1722, 0.9391], ["O", 0.6634, 0.4132, 0.898], ["Sc", 0.2915, 0.6954, 0.804], ["O", 0.1756, 0.0707, 0.9016], ["O", 0.6642, 0.8356, 0.6666], ["O", 0.8257, 0.6806, 0.6656]]}, "definitions": "The barrier for holes is the channel's valence edge less the insulator's, and that for electrons is the insulator's conduction edge less the channel's. By our own rule, the glass's valence edge passes over one filled level for every 20 anions, which in oxides usually puts it 0.2 to 0.7 eV under the highest, and with nitrogen can put it further. Its conduction edge passes over up to as many empty levels that are spread over fewer than ten atoms.", "run_times": ["r²SCAN and HSE06 on the channel's crystal (4 atoms): 11 s on 16 vCPUs (Intel Xeon).", "melt, quench and vibrations of the glass with PET-MAD, 6 runs (100 atoms): 2,417 to 2,823 s each on 4 vCPUs (AMD EPYC).", "r²SCAN relaxation of the glass in the DFT code, 6 runs (100 atoms): 148 to 355 s each on 16 vCPUs (AMD EPYC, Intel Xeon).", "levels of the glass in the DFT code, once with HSE06 and twice with dielectric-dependent PBE0, 6 runs (100 atoms): 226 to 537 s each on 16 vCPUs (AMD EPYC, Intel Xeon).", "melt and quench of the insulator on the channel with PET-MAD, 10 runs (287 atoms): 957 to 1,281 s each on 16 vCPUs (AMD EPYC, Intel Xeon).", "r²SCAN relaxation of the stack in the DFT code, 10 runs (377 atoms): 318 to 1,004 s each on 16 vCPUs (AMD EPYC, Intel Xeon)."]}